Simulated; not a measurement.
{"formula": "La2Ag6Al9", "space_group": "P6/mmm", "property": "Bader charges", "method": {"name": "r²SCAN, with Bader's analysis of the density", "program": "our DFT code", "known_error": "In our tests on over 100 crystals, our DFT code's and VASP's mean charges of an element differed by 0.01 e in the median, and by about 0.3 e at most, in perchlorates, where our DFT code's match a calculation with all the electrons."}, "notes": ["Sites are numbered by element in the order of the structure's list, and are given only where an element's atoms differ by 0.05 e or more.", "A Bader charge is not an oxidation state: in a salt it's usually smaller, and in an alloy it also counts how the atoms share the space.", "Our own script averages the atoms' charges, and gives any maximum of the density on a bond between two like atoms of a non-metal or metalloid to those atoms.", "Electrons between the atoms, as in an electride, count as an atom's unless the density has a maximum there."], "values": {"mean_charges_e": {"La": 1.46, "Ag": -1.25, "Al": 0.51}, "charges_of_unlike_sites_e": {"Ag1": -1.21, "Ag2": -1.26, "Al1": 0.39, "Al2": 0.56}, "mean_basin_volumes_Å3": {"La": 22.8, "Ag": 25.1, "Al": 17.1}}, "structure": {"cell": {"a": 5.548, "c": 13.194}, "sites": [["La", "2e", 0, 0, 0.3357], ["Ag", "2c", "1/3", "2/3", 0], ["Ag", "4h", "1/3", "2/3", 0.3323], ["Al", "3g", 0.5, 0, 0.5], ["Al", "6i", 0.5, 0, 0.1629]], "relaxed_in": "r²SCAN", "starting_structure": "a calculated one from the Alexandria database"}, "ground_state": {"method": "r²SCAN", "program": "our DFT code", "energy_above_hull_meV_per_atom": 101, "magnetic_order": "none"}, "run_times": {"this_property": ["Our DFT code, r²SCAN single point with Bader charges (17 atoms, 324 k-points): 59 s on 4 vCPUs (Intel Xeon)."]}}